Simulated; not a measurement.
{"formula": "Ba2NbF8", "space_group": "Cm", "property": "effective masses", "method": {"name": "r²SCAN without spin–orbit coupling or phonons, as the bare bands' conductivity masses, averaged over each edge's carriers at 300 K", "program": "The DFT code and BoltzTraP2 26.3.1", "known_error": "We have no test on magnets or on bands as narrow as its electrons' and holes', whose masses depend strongly on the functional, and whose real carriers often hop as small polarons."}, "notes": ["A carrier's mass is the harmonic mean over directions.", "The distance to the next band is the least at one k-point, among the states within 0.1 eV of the edge.", "The masses are averaged over magnetic domains.", "The moments are held in their order, which a real crystal may have lost at 300 K. Another order, even of nearly the same energy, can halve or double a heavy mass.", "Values are capped at 50 mₑ. A heavier mass is only rough, and the interpolation's noise can make it far too light.", "The remaining notes are on the crystal's structure and ground state.", "r²SCAN can choose the wrong magnetic order, or give one to a crystal that really has none."], "caution": "Some of these results are doubtful; see the notes after them.", "values": {"electron_mass_mₑ": 24, "electron_masses_by_direction_mₑ": {"along c": 9.1, "normal to the bc plane": "over 50", "along b": "over 50"}, "electron_density_of_states_mass_mₑ": 16, "effective_density_of_conduction_states_at_300_K_per_cm3": 1.5e+21, "distance_to_the_next_conduction_band_of_its_spin_eV": 0.46, "hole_mass_mₑ": "over 50", "hole_masses_by_direction_mₑ": {"at 2° from c": "over 50", "at 2° from the normal to the bc plane": "over 50", "along b": "over 50"}, "hole_density_of_states_mass_mₑ": 21, "effective_density_of_valence_states_at_300_K_per_cm3": 2.5e+21, "distance_to_the_next_valence_band_of_its_spin_eV": "over 3"}, "structure": {"cell": {"a": 6.383, "b": 15.498, "c": 4.175, "beta": 124.74}, "sites": [["Ba", "4b", 0, 0.165, 0], ["Nb", "2a", 0.4882, 0, 0.0514], ["F", "2a", 0.1749, 0, 0.0623], ["F", "2a", 0.6073, 0, 0.6645], ["F", "4b", 0.2689, 0.4139, 0.3122], ["F", "4b", 0.2888, 0.1034, 0.7391], ["F", "4b", 0.5002, 0.2312, 0.4941]], "relaxed_in": "r²SCAN", "starting_structure": "a calculated one from the Alexandria database"}, "ground_state": {"method": "r²SCAN", "program": "dft", "energy_above_hull_meV_per_atom": 55, "magnetic_order": "antiferromagnetic"}, "notes_on_the_results": {"notes": ["Electrons: 9.06 mₑ along c, 71 normal to the bc plane and 600 along b, with a harmonic mean of 23.8. Their density-of-states mass, with all bands and valleys, is 15.5 mₑ. At the edge's own wavevector, the next band of its spin lies 0.50 eV higher. Among the states within 0.1 eV of the edge, that vertical distance falls to about 0.46 eV.", "Holes: 80 mₑ at 2° from c, 93 at 2° from the normal to the bc plane and 490 along b, with a harmonic mean of 120. Their density-of-states mass, with all bands and valleys, is 21.3 mₑ. At the edge's own wavevector, the next band of its spin lies 4.47 eV lower. Among the states within 0.1 eV of the edge, that vertical distance falls to about 4.32 eV.", "The gap of these bands, 0.75 eV, is well under HSE06's, 2.30, so their edges may be other states than the real ones, or have other shapes.", "The magnetic cell is twice as large as the crystal's primitive cell. That folds the bands, so the next band can be the same one, brought from another wavevector.", "The remaining notes are on the crystal's structure and ground state.", "Without a U, the gap in r²SCAN of a compound with moments on an open d shell can be several times too narrow."]}, "run_times": {"this_property": ["r²SCAN single point with band energies, 4 runs (22 atoms, 144 k-points, spin-polarised): from 77 s (bands at 82 k-points) to 2.6 min (bands at 320 k-points) on 16 vCPUs, summing to 7.7 min.", "BoltzTraP2, band interpolation and Boltzmann transport (22 atoms, 6 bands, 250 irreducible k-points): 3 s on 4 vCPUs (AMD EPYC).", "Together these used 2.1 vCPU-hours."]}}